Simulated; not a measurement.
{"material": "amorphous SiO₂/largely crystalline HfO₂ with an oxide layer of 75% Y and 25% La", "family": "dipole layers between amorphous silica and largely crystalline hafnia", "design": {"dopant": "Y", "codopant": "La", "share": 25}, "added_cations_1e14_per_cm2": {"La": 1.81, "Y": 5.44}, "method": "Learned potentials made this structure. NEP89 quenched the two films, and PET-MAD relaxed them, and then, with every mass set to 25 u, melted the middle of the stack at 5000 K, held it at 3200 K for 4.5 ps, cooled it to 1400 K in 9 ps and then to 100 K, and relaxed it. r²SCAN at 500 eV (PAW, Γ point, dipole correction) then relaxed it for up to 12 steps, towards 0.12 eV/Å. Atoms tagged 0 stayed where the potentials put them, and those tagged 2 moved as one body. The undoped stacks' and crystalline oxides' values were calculated beforehand in the DFT code, with the same PAW files. A threshold shift is the vacuum step of a blank, which is the same stack with a layer of HfO₂, less this stack's.", "check_against_measurements": "This method missed its check: for six elements, differences between mean shifts were 0.32 V off, where 0.25 was allowed and predicting no change gives 0.44. That supports a large change's direction, and not its size. The other quantities are unchecked. Measured with Y alone, in other stacks: −0.14 V for 0.1 nm of its oxide, and −0.22 V for 0.7 nm (Zheng et al., IEEE Transactions on Electron Devices, 2022).", "limits": "There is no silicon channel, gate metal or fixed charge, and the layer was put at the interface by hand. The potentials have no explicit long-range electrostatics. PET-MAD's energies favour large dipoles more than r²SCAN's do, so it probably exaggerates differences between layers. The slab's free faces can set its gap. The melt's height is fixed by an assumed volume for each oxide, which the added thickness mostly repeats.", "note": "This is one small glass. Its step scatters from glass to glass by 0.6 to 1.2 V, depending on the layer, so only the mean of many is a prediction. A state's shares are as the DFT code divides it among the atoms, and another division would give other shares.", "zero_of_the_shifts": "The blank only adds HfO₂ to HfO₂, which should shift nothing, yet its vacuum step lies 0.26 ± 0.05 V from that of the stack with no layer, for an unknown cause. So the zero of these shifts is unsure by about that much, and those from the blank were mostly more negative than the measured ones.", "threshold_shift_of_all_cells_V": {"mean": -0.357, "standard_error": 0.072, "cells": 128, "mean_from_the_stack_with_no_layer": -0.092}, "r2SCAN": {"vacuum_step_hafnia_less_silica_eV": -0.416, "slab_gap_eV": 4.119, "highest_filled_state_shares": {"O": 0.93, "Si": 0.0, "Hf": 0.02, "Y": 0.03, "La": 0.01}, "lowest_empty_state_shares": {"O": 0.39, "Si": 0.0, "Hf": 0.61, "Y": 0.0, "La": 0.0}, "threshold_shift_V": -1.012, "largest_force_left_eV_per_angstrom": 0.095, "dopants": {"La": {"effective_coordination_number": 4.85, "oxygen_bond_angstrom": 2.444, "share_of_its_oxygens_on_Si": 0.3, "share_of_its_oxygens_on_Hf": 0.6}, "Y": {"effective_coordination_number": 5.67, "oxygen_bond_angstrom": 2.287, "share_of_its_oxygens_on_Si": 0.26, "share_of_its_oxygens_on_Hf": 0.7}}, "Si_O_Si_bridges": 45, "oxygens_on_one_Si": 6, "O_O_bonds": 0}, "structure_from_the_learned_potentials": {"cell_angstrom": [10.5, 10.5, 29.0], "elements": "O Si Si Si O O O Si O O O Si Si O Si O Si Si Si O Si O O Si O O O Si Si O O O O O Si O O Si O O Si O O O O Si O O Si O O O O Si O Si O O O Si Si O O Si O O O O O O O O O O O O O O O Hf O O O Hf O O O Hf O O Hf O Hf O O O O Hf O O O Hf O O Hf O O Hf Hf Hf O O O Hf O Hf O O O O O Hf Hf Hf Hf O O O Hf Hf O O Hf O O O Hf Hf Hf O Hf O O O O O O Y O O O O Y Y O La O Y O Y O O La Y", "tags": "00111100000110111001000110100110001110100111110011010100111110001101111012212111111212121221211121122221122121122121221212122111122212221121222111111111111111111111", "positions_angstrom": [[3.377, 3.662, 5.763], [4.443, 4.417, 6.747], [7.146, 6.582, 8.97], [3.047, 3.883, 12.16], [7.476, 7.649, 12.509], [0.644, 6.378, 12.048], [4.053, 10.207, 8.212], [3.452, 9.07, 7.209], [10.32, 10.194, 5.577], [0.429, 7.787, 6.86], [9.6, 4.135, 7.075], [2.936, 9.875, 12.076], [4.602, 0.366, 9.57], [0.727, 4.237, 5.12], [5.513, 2.932, 13.507], [3.886, 4.392, 10.855], [0.71, 7.788, 11.258], [1.226, 7.245, 8.209], [0.24, 4.218, 8.193], [5.543, 3.485, 15.011], [5.361, 7.169, 6.692], [0.87, 9.965, 8.032], [9.397, 2.346, 5.086], [8.27, 8.298, 11.291], [0.768, 1.199, 9.898], [4.699, 8.564, 6.305], [8.193, 1.909, 10.286], [9.644, 3.925, 5.488], [10.428, 0.563, 8.707], [2.045, 8.589, 11.683], [9.012, 10.35, 9.151], [4.219, 6.012, 6.624], [7.773, 5.666, 7.719], [6.551, 6.678, 5.7], [1.061, 1.732, 11.398], [6.045, 3.279, 10.092], [10.128, 3.691, 9.6], [0.819, 9.331, 6.532], [3.962, 2.819, 12.989], [2.749, 7.837, 8.047], [1.814, 3.294, 5.966], [8.13, 7.607, 9.785], [1.877, 3.093, 11.407], [3.737, 9.657, 13.438], [6.155, 4.224, 12.597], [1.138, 5.879, 13.563], [6.019, 4.172, 6.355], [0.948, 5.666, 8.305], [7.734, 0.396, 9.999], [6.226, 0.408, 9.406], [9.992, 1.498, 7.454], [9.84, 8.583, 11.649], [1.41, 1.772, 5.556], [4.468, 3.385, 9.705], [2.364, 9.515, 6.081], [7.235, 5.285, 6.21], [10.458, 4.977, 14.238], [3.964, 1.849, 9.731], [0.687, 7.715, 9.654], [9.231, 3.03, 10.786], [6.714, 4.385, 11.065], [4.112, 3.984, 8.272], [5.928, 7.349, 8.22], [10.37, 1.303, 5.872], [6.519, 5.736, 10.214], [8.215, 7.045, 15.837], [1.483, 3.366, 7.564], [7.602, 9.848, 11.259], [4.118, 10.082, 10.924], [8.317, 4.223, 11.385], [2.484, 4.967, 13.196], [8.346, 4.826, 5.093], [10.194, 9.354, 17.936], [3.412, 5.412, 22.096], [10.411, 0.161, 22.093], [8.686, 1.462, 20.208], [6.911, 7.939, 21.906], [5.136, 6.698, 20.218], [3.972, 3.884, 18.359], [3.375, 8.036, 19.796], [7.063, 9.477, 17.927], [1.614, 1.529, 20.32], [5.076, 9.293, 19.746], [10.412, 3.938, 23.482], [1.634, 6.857, 20.3], [8.66, 2.644, 23.853], [6.629, 4.318, 18.622], [1.661, 1.274, 22.376], [5.346, 7.908, 14.57], [5.161, 7.896, 23.862], [3.412, 3.936, 23.479], [0.049, 6.726, 18.206], [5.163, 1.273, 22.376], [3.263, 6.676, 18.275], [10.318, 4.127, 17.997], [10.468, 1.463, 18.315], [3.41, 2.685, 21.893], [8.745, 0.259, 18.431], [3.334, 1.069, 18.33], [1.665, 5.084, 23.913], [3.411, 0.158, 22.09], [8.662, 6.53, 22.393], [1.661, 2.644, 23.847], [8.681, 6.84, 20.233], [1.611, 5.398, 18.272], [8.662, 10.34, 23.91], [10.412, 5.414, 22.1], [6.938, 8.261, 19.796], [10.411, 9.193, 23.489], [1.507, 0.23, 17.654], [5.351, 6.166, 16.458], [5.162, 2.643, 23.848], [10.404, 2.689, 21.895], [6.383, 7.994, 16.308], [5.162, 5.083, 23.912], [10.478, 8.131, 19.667], [10.403, 7.94, 21.907], [8.659, 7.897, 23.868], [2.002, 4.567, 16.517], [6.91, 2.687, 21.894], [8.691, 9.321, 19.945], [8.661, 1.277, 22.379], [7.07, 2.766, 19.782], [5.164, 6.525, 22.39], [6.913, 3.936, 23.481], [4.612, 9.037, 17.002], [9.066, 0.572, 16.333], [7.059, 1.518, 18.153], [5.249, 0.152, 18.06], [3.412, 9.192, 23.485], [6.914, 5.412, 22.098], [1.663, 10.339, 23.907], [10.457, 2.875, 19.764], [5.16, 10.339, 23.908], [1.659, 7.897, 23.86], [8.663, 5.085, 23.914], [5.141, 5.659, 18.309], [3.283, 2.546, 19.787], [6.912, 9.191, 23.488], [1.722, 4.002, 19.748], [1.662, 6.526, 22.39], [6.912, 0.159, 22.093], [3.409, 7.937, 21.905], [1.865, 9.262, 19.258], [6.843, 6.985, 18.267], [1.762, 1.806, 16.259], [8.462, 3.48, 15.514], [8.593, 5.51, 18.5], [1.861, 0.604, 12.196], [7.262, 9.64, 15.083], [5.132, 1.208, 16.375], [8.743, 3.957, 20.043], [7.194, 1.572, 15.656], [3.675, 2.902, 16.343], [5.199, 1.776, 20.17], [7.962, 5.304, 14.348], [1.548, 7.155, 14.452], [3.259, 8.322, 15.247], [1.601, 9.533, 16.094], [0.175, 3.314, 15.999], [6.322, 1.532, 13.433], [10.106, 2.261, 11.932], [9.745, 8.963, 15.646], [6.112, 9.458, 13.308]]}, "structure_after_r2SCAN": {"cell_angstrom": [10.5, 10.5, 29.0], "elements": "O Si Si Si O O O Si O O O Si Si O Si O Si Si Si O Si O O Si O O O Si Si O O O O O Si O O Si O O Si O O O O Si O O Si O O O O Si O Si O O O Si Si O O Si O O O O O O O O O O O O O O O Hf O O O Hf O O O Hf O O Hf O Hf O O O O Hf O O O Hf O O Hf O O Hf Hf Hf O O O Hf O Hf O O O O O Hf Hf Hf Hf O O O Hf Hf O O Hf O O O Hf Hf Hf O Hf O O O O O O Y O O O O Y Y O La O Y O Y O O La Y", "tags": "00111100000110111001000110100110001110100111110011010100111110001101111012212111111212121221211121122221122121122121221212122111122212221121222111111111111111111111", "positions_angstrom": [[3.377, 3.662, 5.763], [4.443, 4.417, 6.747], [7.169, 6.61, 8.944], [3.09, 3.922, 12.151], [7.432, 7.62, 12.404], [0.727, 6.403, 11.968], [4.053, 10.207, 8.212], [3.452, 9.07, 7.209], [10.32, 10.194, 5.577], [0.429, 7.787, 6.86], [9.6, 4.135, 7.075], [2.964, 9.875, 12.06], [4.629, 0.358, 9.559], [0.727, 4.237, 5.12], [5.616, 2.938, 13.307], [3.92, 4.352, 10.822], [0.722, 7.815, 11.21], [1.226, 7.245, 8.209], [0.24, 4.218, 8.193], [5.852, 3.481, 14.796], [5.361, 7.169, 6.692], [0.87, 9.965, 8.032], [9.397, 2.346, 5.086], [8.281, 8.283, 11.249], [0.776, 1.199, 9.901], [4.699, 8.564, 6.305], [8.223, 1.896, 10.26], [9.644, 3.925, 5.488], [10.428, 0.563, 8.707], [2.048, 8.641, 11.585], [9.016, 10.338, 9.113], [4.219, 6.012, 6.624], [7.773, 5.666, 7.719], [6.551, 6.678, 5.7], [1.084, 1.739, 11.404], [6.108, 3.304, 9.963], [10.17, 3.663, 9.593], [0.819, 9.331, 6.532], [3.992, 2.884, 13.047], [2.749, 7.837, 8.047], [1.814, 3.294, 5.966], [8.174, 7.629, 9.723], [1.888, 3.11, 11.474], [3.777, 9.614, 13.39], [6.143, 4.265, 12.435], [1.232, 5.938, 13.487], [6.019, 4.172, 6.355], [0.948, 5.666, 8.305], [7.749, 0.392, 9.963], [6.246, 0.404, 9.363], [9.992, 1.498, 7.454], [9.843, 8.577, 11.644], [1.41, 1.772, 5.556], [4.512, 3.368, 9.678], [2.364, 9.515, 6.081], [7.235, 5.285, 6.21], [10.615, 4.981, 14.114], [4.002, 1.84, 9.732], [0.644, 7.747, 9.613], [9.257, 3.014, 10.771], [6.766, 4.406, 10.948], [4.112, 3.984, 8.272], [5.928, 7.349, 8.22], [10.37, 1.303, 5.872], [6.53, 5.778, 10.172], [8.555, 7.236, 15.662], [1.483, 3.366, 7.564], [7.626, 9.838, 11.207], [4.169, 10.083, 10.917], [8.349, 4.235, 11.295], [2.632, 5.116, 13.099], [8.346, 4.826, 5.093], [10.602, 9.659, 17.596], [3.78, 5.644, 21.598], [10.779, 0.393, 21.595], [9.063, 1.732, 19.723], [7.279, 8.171, 21.408], [5.348, 6.824, 19.706], [4.351, 4.085, 17.906], [3.833, 8.266, 19.188], [7.398, 9.759, 17.551], [1.942, 1.761, 19.798], [5.508, 9.549, 19.489], [10.78, 4.17, 22.984], [2.055, 7.067, 19.75], [9.028, 2.876, 23.355], [6.992, 4.577, 18.208], [2.029, 1.506, 21.878], [5.492, 8.065, 14.495], [5.529, 8.128, 23.363], [3.78, 4.168, 22.98], [0.421, 7.053, 17.659], [5.531, 1.505, 21.878], [3.584, 6.879, 17.558], [10.635, 4.446, 17.58], [10.769, 1.817, 17.774], [3.778, 2.917, 21.394], [9.106, 0.514, 17.976], [3.654, 1.374, 17.854], [2.033, 5.316, 23.414], [3.779, 0.39, 21.592], [9.029, 6.762, 21.895], [2.029, 2.876, 23.348], [9.08, 7.108, 19.74], [1.92, 5.614, 17.77], [9.03, 10.572, 23.412], [10.78, 5.646, 21.602], [7.366, 8.564, 19.383], [10.778, 9.425, 22.99], [1.821, 0.47, 17.28], [6.036, 6.144, 15.982], [5.53, 2.875, 23.35], [10.772, 2.921, 21.396], [6.753, 8.276, 16.039], [5.53, 5.315, 23.413], [10.906, 8.367, 19.218], [10.77, 8.172, 21.409], [9.027, 8.129, 23.37], [2.329, 4.607, 16.121], [7.278, 2.919, 21.395], [9.085, 9.605, 19.522], [9.029, 1.509, 21.88], [7.446, 3.02, 19.314], [5.532, 6.757, 21.891], [7.281, 4.168, 22.983], [4.872, 9.077, 17.031], [9.405, 0.668, 15.897], [7.392, 1.762, 17.696], [5.586, 0.435, 17.819], [3.78, 9.424, 22.987], [7.282, 5.644, 21.6], [2.031, 10.571, 23.408], [10.786, 3.164, 19.298], [5.528, 10.571, 23.409], [2.027, 8.129, 23.362], [9.031, 5.317, 23.416], [5.483, 5.817, 17.831], [3.611, 2.812, 19.331], [7.28, 9.423, 22.989], [2.074, 4.25, 19.275], [2.03, 6.758, 21.892], [7.28, 0.391, 21.595], [3.777, 8.169, 21.406], [2.272, 9.504, 18.853], [7.12, 7.253, 17.917], [2.027, 1.867, 15.769], [8.622, 3.537, 15.331], [8.92, 5.818, 17.999], [1.897, 0.615, 12.196], [7.465, 9.753, 14.745], [5.423, 1.135, 15.983], [9.083, 4.233, 19.581], [7.482, 1.588, 15.285], [3.904, 2.915, 15.962], [5.554, 1.959, 19.648], [7.714, 5.358, 14.414], [1.587, 7.253, 14.367], [3.481, 8.214, 15.305], [1.968, 9.628, 15.844], [0.354, 3.347, 15.687], [6.374, 1.547, 13.073], [10.116, 2.246, 11.928], [10.225, 8.922, 15.349], [6.108, 9.553, 13.113]]}, "run_times": ["melt and quench of 2 cells with the learned potential PET-MAD, 64 runs (164 atoms): 2,254 to 5,238 s each on 4 vCPUs (AMD EPYC, Intel Xeon).", "r²SCAN relaxation, 128 runs (164 atoms): 128 to 759 s each on 16 vCPUs (AMD EPYC, Intel Xeon).", "HSE06 single point, 4 runs (164 atoms): 476 to 512 s each on 16 vCPUs (AMD EPYC)."]}